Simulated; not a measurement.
{"formula": "VCrFe2", "space_group": "Cmm2", "property": "altermagnetism and spin splitting", "method": {"name": "r²SCAN", "program": "dft", "known_error": "Its classing of a given order agreed with a second analysis for all 137 antiferromagnets in our tests, so it is as sure as the calculated order and structure."}, "notes": ["The remaining notes are on the crystal's structure and ground state.", "r²SCAN puts the magnetic metals Cr, Fe and Co too low in energy beside many of their compounds, so one that has been made can seem unstable, most of all where that element is among its competing phases.", "r²SCAN can give a metal moments that are too large, or that the real one lacks, and can choose the wrong order."], "structure": {"cell": {"a": 2.904, "b": 3.997, "c": 8.118}, "sites": [["V", "2a", 0, 0, 0], ["Cr", "2b", 0, 0.5, 0.2545], ["Fe", "2a", 0, 0, 0.4995], ["Fe", "2b", 0, 0.5, 0.744]], "relaxed_in": "r²SCAN", "starting_structure": "a calculated one from the Alexandria database"}, "values": {"is_altermagnet": false, "largest_spin_moment_within_a_sphere_μB": 2.51}, "ground_state": {"method": "r²SCAN", "program": "dft", "energy_above_hull_meV_per_atom": 159, "magnetic_order": "antiferromagnetic"}, "notes_on_the_results": {"notes": ["In the calculated order, spins are parallel out to 6.24 Å, and opposed in half of the Fe1–Fe2 pairs at 6.31 Å and in 1/3 at 6.45 Å. An element's sites are numbered as they come in the structure. The real crystal's pattern can be another.", "It isn't an altermagnet, since a translation takes one spin's atoms to the other's, which makes the two spins' bands the same at every k-point. None of the orders that were searched is one."]}}